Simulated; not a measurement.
{"series": "Core levels after adsorption of the hydrides of Si, P, S and Cl on bare Rh(111)", "what_changes": "the element", "about": "These values are gathered from the members' own records, and the series may have further members that aren't given here. A pair of members is compared in the methods that have both. The methods disagree on it if two put it in opposite orders, each by more than any stated margin, and it's otherwise too close to tell if one is within that margin. Signs are counted likewise. A percentage is null where the mean size is within the margin. Agreement between methods doesn't show that they're right.", "quantities": [{"quantity": "shift of the named atom's line from the free molecule's, in eV", "methods_and_checks": ["Plane-wave PAW DFT in VASP 6.6.1, as the difference of total energies with and without a core hole, corrected on a surface for the hole's periodic images. Each functional takes the same structure, which r²SCAN+rVV10 in our DFT code relaxed, mostly from a learned potential's proposal. Each element's binding energies are tied to one measured line, so the functionals' agreement on their size shows little, and it's their changes between members that test them. The runs have a frozen core, and on our test molecules r²SCAN's 2p shifts of Al, Si, P and S were on average 6 to 7% larger than all-electron PySCF's, by up to 0.6 eV, and some metals' were off by as large a share or more. A small shift whose initial- and final-state parts nearly cancel can be off by a larger one. A member with unlike atoms of an element gives the sort that its note names. Unless the quantity names an element, that atom can be of another element from one member to the next, as the one that binds comes first. Outside metals each face has its own zero, its vacuum level, so a change of binding energy between faces includes that of their potentials, and spectra wouldn't show it as it stands. Members can differ in their site and coverage, and their own records have the known errors."], "members": [{"member": "PH3", "note": "2p3/2 of P in PH3, bonded to 3 H, and to Rh of the surface; counted from free PH3's P bonded to 3 H; its sort is unchecked against measurements", "r²SCAN": -1.18, "RPBE": -1.38, "PBEsol": -1.16}, {"member": "H2S", "note": "2p3/2 of S in H2S, bonded to 2 H, and to 2 Rh of the surface; counted from free H2S's S bonded to 2 H", "r²SCAN": -0.84, "RPBE": -1.08, "PBEsol": -0.78}, {"member": "HCl", "note": "2p3/2 of Cl in HCl, bonded to H, and to Rh of the surface; counted from free HCl's Cl bonded to H", "r²SCAN": -1.87, "RPBE": -2.1, "PBEsol": -1.87}], "agreement": {"margin": 0.1, "all methods": {"on_each_member's_sign": {"agree": 3, "disagree": 0}, "on_each_pair's_order": {"agree": 3, "disagree": 0}}, "RPBE against r²SCAN": {"on_each_member's_sign": {"agree": 3, "disagree": 0}, "on_each_pair's_order": {"agree": 3, "disagree": 0}, "mean_difference": -0.223, "mean_absolute_difference_as_percent_of_the_mean_size": 17.2, "mean_absolute_difference_in_changes_between_members_as_percent_of_their_mean_size": 3.9}, "PBEsol against r²SCAN": {"on_each_member's_sign": {"agree": 3, "disagree": 0}, "on_each_pair's_order": {"agree": 3, "disagree": 0}, "mean_difference": 0.0267, "mean_absolute_difference_as_percent_of_the_mean_size": 2.1, "mean_absolute_difference_in_changes_between_members_as_percent_of_their_mean_size": 5.8}}}, {"quantity": "shift from the substrate's own line, of a surface atom that the species has changed, in eV", "methods_and_checks": ["Plane-wave PAW DFT in VASP 6.6.1, as the difference of total energies with and without a core hole, corrected on a surface for the hole's periodic images. Each functional takes the same structure, which r²SCAN+rVV10 in our DFT code relaxed, mostly from a learned potential's proposal. Each element's binding energies are tied to one measured line, so the functionals' agreement on their size shows little, and it's their changes between members that test them. The runs have a frozen core, and on our test molecules r²SCAN's 2p shifts of Al, Si, P and S were on average 6 to 7% larger than all-electron PySCF's, by up to 0.6 eV, and some metals' were off by as large a share or more. A small shift whose initial- and final-state parts nearly cancel can be off by a larger one. A member with unlike atoms of an element gives the sort that its note names. Unless the quantity names an element, that atom can be of another element from one member to the next, as the one that binds comes first. Outside metals each face has its own zero, its vacuum level, so a change of binding energy between faces includes that of their potentials, and spectra wouldn't show it as it stands. Members can differ in their site and coverage, and their own records have the known errors."], "members": [{"member": "PH3", "note": "3d5/2 of surface Rh bonded to 9 Rh, and to P of the species; its sort is unchecked against measurements", "r²SCAN": 0.11, "RPBE": 0.05, "PBEsol": 0.01}, {"member": "H2S", "note": "3d5/2 of surface Rh bonded to 9 Rh, and to S of the species", "r²SCAN": -0.15, "RPBE": -0.17, "PBEsol": -0.18}, {"member": "HCl", "note": "3d5/2 of surface Rh bonded to 9 Rh, and to Cl of the species", "r²SCAN": -0.31, "RPBE": -0.33, "PBEsol": -0.31}], "agreement": {"margin": 0.1, "all methods": {"on_each_member's_sign": {"agree": 2, "disagree": 0, "too_close_to_tell": 1}, "on_each_pair's_order": {"agree": 3, "disagree": 0}}, "RPBE against r²SCAN": {"on_each_member's_sign": {"agree": 2, "disagree": 0, "too_close_to_tell": 1}, "on_each_pair's_order": {"agree": 3, "disagree": 0}, "mean_difference": -0.0333, "mean_absolute_difference_as_percent_of_the_mean_size": 17.5, "mean_absolute_difference_in_changes_between_members_as_percent_of_their_mean_size": 9.5}, "PBEsol against r²SCAN": {"on_each_member's_sign": {"agree": 2, "disagree": 0, "too_close_to_tell": 1}, "on_each_pair's_order": {"agree": 3, "disagree": 0}, "mean_difference": -0.0433, "mean_absolute_difference_as_percent_of_the_mean_size": 22.8, "mean_absolute_difference_in_changes_between_members_as_percent_of_their_mean_size": 23.8}}}]}